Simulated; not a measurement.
{"formula": "Rb2BiPuTe4", "space_group": "P2/m", "property": "electric field gradients and quadrupole couplings", "method": {"name": "r²SCAN+rVV10", "program": "dft", "known_error": "In our tests on 74 crystals, none a known magnet or with a U, 83 quadrupole couplings lay typically 10% from the measured ones, but small ones can be far off, and in four salts with nearly degenerate d orbitals Fe's Mössbauer splittings were mostly 1.6 to 3 times too large."}, "notes": ["The gradients are for atoms at rest. Vzz is the tensor's principal value of largest size. A coupling is the size of eQVzz/h, for the isotope's tabulated quadrupole moment Q (Stone, IAEA, INDC(NDS)-0833, 2021, and for Bi arXiv:2503.19488). A site's number counts its element's sites in the structure's order. The gradients are calculated with harder PAW data than usual, which can change the gradients at elements other than Bi by about a tenth.", "Spin–orbit coupling is left out, which can move the gradients at and beside Bi, Pu and Te. In our tests it moved some heavy elements' by next to nothing, and Bi's in Bi₂Se₃ by over half.", "The gradients are those of the magnetic state, whose order, uneven filling of the orbitals or slight distortion can give a site a gradient or an asymmetry that the structure's symmetry forbids. Where it makes a site's atoms differ, the largest is given. An NQR line leaves out the hyperfine field of that order, which would split it.", "The remaining notes are on the crystal's structure and ground state.", "A partly filled 5f shell has several states in r²SCAN, and a calculation can end in one that is up to 0.1 eV per atom above the lowest, with another gap and another ranking of the magnetic orders.", "With moments on an open 5f shell, the gap in r²SCAN+rVV10 was typically one to two thirds of HSE06's in our tests, both without spin–orbit coupling, which may narrow them.", "r²SCAN+rVV10 can choose the wrong magnetic order, or give one to a crystal that really has none."], "caution": "Some of these results are doubtful; see the notes after them.", "structure": {"cell": {"a": 7.947, "b": 4.614, "c": 8.813, "beta": 107.62}, "sites": [["Rb", "1a", 0, 0, 0], ["Rb", "1e", 0.5, 0.5, 0], ["Bi", "1f", 0, 0.5, 0.5], ["Pu", "1g", 0.5, 0, 0.5], ["Te", "2m", 0.2353, 0, 0.7046], ["Te", "2n", 0.2662, 0.5, 0.2956]], "relaxed_in": "r²SCAN+rVV10", "starting_structure": "a calculated one from the Alexandria database"}, "values": {"sites": {"Rb1": {"Vzz_1e21_V_per_m2": -3.22, "asymmetry": 0.08, "isotope": "87Rb", "quadrupole_coupling_size_MHz": 10.4, "highest_NQR_line_MHz": 5.2}, "Rb2": {"Vzz_1e21_V_per_m2": -2.78, "asymmetry": 0.02, "isotope": "87Rb", "quadrupole_coupling_size_MHz": 8.98, "highest_NQR_line_MHz": 4.49}, "Bi": {"Vzz_1e21_V_per_m2": 7.14, "asymmetry": 0.8, "Vzz_axis": "along a", "isotope": "209Bi", "quadrupole_coupling_size_MHz": 72.9, "highest_NQR_line_MHz": 11.5}, "Pu": {"Vzz_1e21_V_per_m2": null}, "Te1": {"Vzz_1e21_V_per_m2": -21.9, "asymmetry": 0.29}, "Te2": {"Vzz_1e21_V_per_m2": 23.3, "asymmetry": 0.18}}}, "ground_state": {"method": "r²SCAN+rVV10", "program": "dft", "energy_above_hull_meV_per_atom": 2, "magnetic_order": "antiferromagnetic"}, "notes_on_the_results": {"notes": ["In 10²¹ V/m², Vzz comes out as +7.9 (asymmetry 0.03) at Pu. That isn't given as a value, since the f shell may be partly filled, and this calculation can't be relied on for which of its orbitals are filled.", "By Löwdin's projections, Bi's p orbital along the axis of Vzz holds 0.78 electrons, and the two across it 0.83 each on average. These counts move charge from anions to cations, so they compare only between sites with like neighbours, and to about 0.03 electron. In our tests an imbalance of under 0.2 electron followed the gradient poorly.", "Where the asymmetry is near 1, Vzz's sign and axis say little.", "The remaining notes are on the crystal's structure and ground state.", "The ground state's moments on plutonium are the spins alone, without the orbital moments that spin–orbit coupling brings. The real moments on plutonium, and their order, may be quite different, or they may vanish."]}, "run_times": {"this_property": ["r²SCAN+rVV10 single point with electric field gradients (16 atoms, 64 k-points, spin-polarised, 800 eV cutoff): 22 min on 16 vCPUs (Intel Xeon).", "r²SCAN+rVV10 single point (16 atoms, 64 k-points, spin-polarised): 3.9 min on 16 vCPUs (Intel Xeon).", "Together these used 7.0 vCPU-hours."]}}